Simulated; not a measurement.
{"what": "The passage of one Re atom through monolayer 1H-TaS₂ with no defect.", "series": ["Metals through monolayer 1H-TaS₂ with no defect (the metal changes)", "Re through openings in monolayer 1H-TaS₂ (the opening changes)", "Re through sheets with no defect (the sheet changes)"], "method": "Plane-wave PAW DFT in our DFT code, with a smooth cutoff about 420 eV, Gaussian smearing of 0.1 eV, a dipole correction and a search for lower electronic states at each minimum and top. Structures, and every value that names no other method, are from rev-vdW-DF2 on a shifted 2×2 k-mesh, at its own lattice constant. The values of r²SCAN+rVV10, RPBE are single points at those structures, and not their own minima or saddles. RPBE has no dispersion. In our tests r²SCAN+rVV10 made cells of this sheet magnetic with no guest, which is probably false and makes that method's values noisy. Each value under energies includes the change that rev-vdW-DF2 gave on a shifted 4×4 k-mesh. The periodic cell is neutral, with one guest, and the sheet free-standing, with no substrate, metal film or field. Energies are static, with no zero-point or thermal terms, and with collinear spin and no spin–orbit coupling.", "search": "The learned potential PET-MAD-S 1.6 proposed the structures: it dropped the atom on up to ten spots of each face (or of one, where they're alike) and put it at 16 random places in the sheet, all within 2.5 Å of the cell's middle, and relaxed 12 ways through, of which 3 had their minima relaxed in DFT. The minima and tops given here were then relaxed in rev-vdW-DF2, with every atom free and the cell fixed, the tops by a climbing elastic band. The atom was also dropped on any of the usual sites that those lacked in rev-vdW-DF2 itself. The path is the lowest over all those hops, which may be joined through copies by symmetry. Hops that looked far lower than the highest weren't climbed. No path was tried on which the atom stays behind in place of one of the sheet's, so a lower route may exist. The landings and the path were chosen on the coarser k-mesh. In choosing the deepest minimum, one more within 0.15 eV of the lowest was also compared on the finer one.", "lab_check": "The barriers are unchecked, as we found no measured one for a metal's passage through a known opening. Against related measurements, mostly on supported sheets or bulk crystals, r²SCAN+rVV10 missed two of our marks. Taking a top under the free atom's energy plus 0.3 eV as passable, it gave 4 of 5 reported outcomes (3 of them inferred with DFT's help), but not the only one that was blocked, Au at bilayer silica. For K on graphene it gave a binding 46% (0.46 eV) stronger, and a height just over 7% lower, than those on graphite, against marks of 25% and 7%. It met our marks on 6 bond lengths in graphene's holes (1.2% off on average; 4 are EXAFS fits of N-doped carbon powders) and on adatoms' sites and magnetism (5 of 6 right, but not Co's site).", "known_errors": "The search can miss a lower path or minimum. A second one, with other random starts and twice the effort, moved 5 of 58 random cases' barriers by over 0.1 eV: one down by 0.4 eV (53%), and four up by 8 to 14%. Another learned potential led DFT to a barrier over 0.1 eV lower in 2 of 27 (by 4 to 5%), and to such a deeper minimum in 1 of 28 (by 7% of its binding). Cells about twice as large moved 10 barriers by 0.05 eV on average (1.5% of their mean, but 45% of the smallest), and their binding energies by up to 7%, though the cases that depend most on the k-mesh weren't among them. In 4 cases VASP, on the same structures, differed by up to 0.02 eV in the barrier (at most 8%) and up to 0.13 eV in the binding energy (29% of that one).", "definitions": "A minimum counts if the guest has pulled none of the sheet's atoms from its place, or else only where no other was found. A landing is the lowest such one that an atom dropped from that side relaxed into, which can lie within the sheet, or at which the proposed paths stopped at over 2.1 Å from the middle on that side, if the way from there has the same top. A barrier is the path's top over that landing, so it leaves out the energy to get away again afterwards. The binding energy is the free atom's and the empty sheet's, less that of the deepest minimum that counts, which needn't lie on the path. A height is over the sheet's middle plane, as that lies about the atom. The solid metal is hcp Re.", "empty_sheet": {"cell": "Ta16S32", "unstrained_lattice_constant_A": 3.325, "faces_are_alike": true, "widest_straight_channel_radius_to_the_nuclei_A": 1.92, "cell_moment_muB": {"rev-vdW-DF2": 0.0, "r²SCAN+rVV10": 0.02, "RPBE": 0.05}, "work_function_of_the_upper_face_eV": 6.12}, "free_atom_moment_muB": {"rev-vdW-DF2": 5.0, "r²SCAN+rVV10": 5.0, "RPBE": 5.0}, "energies": {"barrier_from_above_eV": {"rev-vdW-DF2": 2.78, "r²SCAN+rVV10": 2.98, "RPBE": 2.82}, "binding_energy_eV": {"rev-vdW-DF2": 6.23, "r²SCAN+rVV10": 5.55, "RPBE": 5.11}, "top_over_the_free_atom_eV": {"rev-vdW-DF2": -3.45, "r²SCAN+rVV10": -2.58, "RPBE": -2.29}, "deepest_minimum_over_the_solid_metal_eV": {"rev-vdW-DF2": 1.85}, "top_over_the_solid_metal_eV": {"rev-vdW-DF2": 4.64}}, "rates": {"about": "log₁₀ of the passages a second of an atom at the upper landing, by Arrhenius's law with an assumed, and not calculated, attempt frequency of 10¹³ per second. It leaves out getting away on the far side, and the atom's leaving by easier ways.", "at_100_C": {"rev-vdW-DF2": -24.5, "r²SCAN+rVV10": -27.2, "RPBE": -25.1, "spread_in_decades": 2.7}, "at_400_C": {"rev-vdW-DF2": -7.8, "r²SCAN+rVV10": -9.3, "RPBE": -8.1, "spread_in_decades": 1.5}}, "top_of_the_path": {"nearest_neighbours_A": {"S": [2.31, 2.33, 2.49, 2.5, 2.63], "Ta": [2.47, 2.56, 2.79, 2.91]}, "guest_hirshfeld_moment_muB": 0.0, "guest_bader_charge_e": 0.35, "sheet_bonds_opened": ["S–Ta from 2.48 to 4.14 Å", "S–Ta from 2.48 to 3.76 Å"], "largest_move_of_a_sheet_atom_A": 1.16, "cell_moment_muB": {"rev-vdW-DF2": 0.0, "r²SCAN+rVV10": 0.09, "RPBE": 0.0}, "work_function_of_the_upper_face_eV": 5.87, "energy_of_bending_the_sheet_alone_eV": 5.09}, "structures": {"about": "Cartesian positions in Å, from rev-vdW-DF2, of the guest and of 24 of the sheet's atoms about its way.", "cell": [[13.302, 0.0, 0.0], [-6.651, 11.52, 0.0], [0.0, 0.0, 17.0]], "empty": ["Ta 0.00 1.92 0.00", "S 1.66 0.96 1.57", "S 1.66 0.96 -1.57", "S 0.00 3.84 1.57", "S 0.00 3.84 -1.57", "Ta 3.34 -3.84 0.00", "Ta 1.66 -0.96 0.00", "S 3.32 -1.92 1.56", "S 3.32 -1.92 -1.56", "Ta 3.31 1.92 0.00", "Ta -3.32 -3.83 0.00", "S -1.67 -4.80 1.57", "S -1.67 -4.80 -1.56", "S -3.33 -1.92 1.57", "S -3.33 -1.92 -1.57", "Ta -3.33 1.92 0.00", "S -1.66 0.96 1.57", "S -1.66 0.96 -1.57", "Ta -0.01 -3.83 0.00", "S 1.66 -4.80 1.55", "S 1.66 -4.80 -1.55", "Ta -1.67 -0.96 0.00", "S 0.00 -1.92 1.57", "S 0.00 -1.92 -1.57"], "top_of_the_path": ["Re -0.10 -0.70 -0.31", "Ta 0.12 2.04 0.16", "S 1.79 1.32 2.04", "S 1.72 0.75 -1.20", "S 0.00 3.91 1.67", "S 0.05 3.81 -1.48", "Ta 3.39 -3.90 0.16", "Ta 2.17 -0.71 0.89", "S 3.67 -2.13 2.00", "S 3.25 -1.85 -1.12", "Ta 3.40 2.02 0.23", "Ta -3.39 -3.94 -0.21", "S -1.66 -4.63 1.42", "S -1.68 -4.82 -1.69", "S -3.39 -1.91 1.19", "S -3.90 -2.25 -2.15", "Ta -3.32 1.85 -0.15", "S -1.57 0.60 1.24", "S -1.47 1.02 -1.75", "Ta -0.04 -3.61 -0.18", "S 1.58 -4.77 1.51", "S 1.71 -4.70 -1.56", "Ta -2.49 -1.05 -0.82", "S 0.22 -1.94 1.64", "S -0.28 -2.10 -2.14"]}, "run_times": ["relaxation with rev-vdW-DF2 in our DFT code (3 atoms): 9 s on 8 vCPUs (AMD EPYC).", "starting structures, relaxed by the learned potential PET-MAD-S 1.6 (48 atoms): 29 s on 4 vCPUs (AMD EPYC).", "rev-vdW-DF2 relaxations in our DFT code, with searches for lower electronic states, 15 runs (48 to 49 atoms): 63 to 873 s each on 16 vCPUs (AMD EPYC, Intel Xeon).", "a search for resting places and paths, by the learned potential PET-MAD-S 1.6 (49 atoms): 1,905 s on 8 vCPUs (AMD EPYC).", "rev-vdW-DF2 climbing elastic band in our DFT code, with a search for lower electronic states at its top, 4 runs (49 atoms): 535 to 715 s each on 16 vCPUs (AMD EPYC).", "single points in our DFT code, with searches for lower electronic states, by rev-vdW-DF2, r²SCAN+rVV10, RPBE, 5 runs (1 to 49 atoms): 68 to 2,464 s each on 16 vCPUs (AMD EPYC, AMD EPYC 9755, Intel Xeon).", "single points in our DFT code, with searches for lower electronic states, by rev-vdW-DF2 (48 atoms): 90 s on 16 vCPUs (AMD EPYC).", "rev-vdW-DF2 relaxation of the solid metal in our DFT code (2 atoms): 13 s on 8 vCPUs (Intel Xeon)."]}